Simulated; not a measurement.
{"material": "ScRu on InAs(110)", "family": "metallic compounds on III–V and II–VI semiconductors", "design": {"semiconductor": "InAs", "face": "(110)", "contact": "ScRu"}, "name": "ScRu on InAs(110)", "semiconductor": "InAs", "semiconductor_face": "(110)", "contact": "ScRu", "contact_structure": "relaxed from COD 1523180", "contact_space_group": "Pm-3m", "spin": "none, so any magnetic order is left out", "terminating_element": null, "segregated_element": null, "method": "Periodic cells of alternating semiconductor and contact, each with two interfaces and its own orientation of the contact, which takes the strain. The learned potential PET-MAD chose each cell's endings and arrangement. Our DFT code then relaxed all but the semiconductor's middle in r²SCAN (PAW, 480 eV). A barrier joins r²SCAN's Fermi level to the bulk's HSE06 band edges through the electrostatic potential in that middle, with spin–orbit coupling in the valence edge. It and the interface energy are means of the cell's two interfaces. The interface energy is against the bulk semiconductor and the strained contact, whose strain energy is the learned potential's, at the chemical potentials given, which are in the middle of any range that is left free, and against the pure element for any added atoms. That with no reservoir has each cell at the potentials that favour it least, of those that the two crystals allow. A relaxation has settled once its forces are under 0.12 eV/Å and the next step promises under 0.03 eV, or once they are under 0.35 eV/Å and two steps have gained under 0.03 eV.", "check_against_measurements": {"summary": "This method failed its comparison with measurements on such contacts. Against 47 published barriers of cleanly laid contacts on III–V crystals, nearly all pure metals and two on an antimony-covered face, it was 0.30 eV off (root mean square), and 0.19 eV too low on average. The difference between two contacts on one crystal was 0.22 eV off, which is worse than the 0.17 eV of predicting none, though the difference between two semiconductors under one metal did beat that. These compounds, the ordered alloys and interface energies are unchecked. So these values are this method's, and aren't known to be a real contact's.", "properties": {}}, "notes": ["arsenic's chemical potential is against its layers as r²SCAN relaxed them, which lie much further apart than in grey arsenic", "every interface is clean and at 0 K; the search lets the outer 3 to 4 Å of each crystal mix, which for a reactive metal can take up most or all of the contact, as that may be only 11 Å thick", "the search is short and can miss the lowest arrangement, and the barriers have no image lowering or band bending", "the k-mesh is shifted to leave out the zone's centre, so states at a band's very edge aren't sampled; a negative barrier means that the Fermi level lies in the band, and its size is rough", "VASP supplied the band edges' small steps from the k-mesh to the true extrema, and the spin–orbit shift"], "caution": "Some of these results are doubtful; see the notes after them.", "electron_barrier_eV": -0.55, "hole_barrier_eV": 0.8, "hse06_band_gap_eV": 0.25, "interface_energy_J_per_m2": -0.61, "interface_energy_with_no_reservoir_J_per_m2": 0.22, "values_are": "means over the cells", "cells_without_a_result": 0, "barrier_standard_error_eV": 0.14, "barrier_standard_error_is": "from the difference between a cell's two interfaces", "chemical_potentials_against_the_elements_eV": {"In": -0.39, "As": -0.39, "Sc": -0.58, "Ru": -0.58}, "cells": [{"contact_face": "(100)", "contact_strains_percent": [1.4, -4.4], "area_angstrom2": 79.1, "formula": "As41In37Ru32Sc41", "electron_barrier_eV": -0.67, "hole_barrier_eV": 0.92, "interface_energy_J_per_m2": -0.5, "rough_electron_barriers_at_the_semiconductors_upper_and_lower_faces_from_the_field_in_its_middle_eV": [-0.55, -0.78], "k_mesh": [4, 2, 1], "largest_force_eV_per_angstrom": 0.056, "relaxation_settled": true, "thickest_mixed_layer_angstrom": 3.0, "contact_atoms": 73, "contact_atoms_over_3.6_angstrom_from_the_semiconductors": 46, "structure_from_the_learned_potential": {"lattice_angstrom": [[0.0, 6.108, 0.0], [-12.957, 0.0, 0.0], [-4.323, -1.708, 42.367]], "species": ["Sc", "Sc", "Sc", "Sc", "Sc", "Sc", "Sc", "Sc", "Ru", "Ru", "Ru", "Ru", "Ru", "Ru", "Ru", "Ru", "As", "Sc", "Sc", "Sc", "Sc", "Sc", "Sc", "Sc", "As", "As", "As", "In", "As", "Sc", "In", "Sc", "In", "In", "In", "As", "As", "As", "In", "In", "As", "As", "In", "In", "In", "As", "In", "As", "In", "As", "In", "As", "In", "As", "In", "As", "In", "As", "In", "As", "In", "As", "In", "As", "In", "As", "In", "As", "In", "As", "In", "As", "In", "As", "In", "As", "In", "As", "In", "As", "In", "As", "In", "In", "In", "As", "As", "As", "As", "As", "As", "In", "In", "In", "In", "In", "In", "As", "As", "As", "As", "As", "As", "Sc", "Sc", "Sc", "Sc", "Sc", "Sc", "Sc", "Sc", "Ru", "Ru", "Ru", "Ru", "Ru", "Ru", "Ru", "Ru", "Sc", "Sc", "Sc", "Sc", "Sc", "Sc", "Sc", "Sc", "Ru", "Ru", "Ru", "Ru", "Ru", "Ru", "Ru", "Ru", "Sc", "Sc", "Sc", "Sc", "Sc", "Sc", "Sc", "Sc", "Ru", "Ru", "Ru", "Ru", "Ru", "Ru", "Ru", "Ru"], "cartesian_positions_angstrom": [[-2.744, 1.614, -18.131], [-5.972, 4.669, -18.112], [-12.426, 4.668, -18.144], [-5.961, 1.614, -18.105], [-12.419, 1.602, -18.086], [-2.697, 4.675, -18.071], [-9.178, 1.6, -18.067], [-9.227, 4.656, -18.041], [-1.042, 3.138, -16.47], [-4.314, 3.17, -16.428], [-7.632, 0.077, -16.418], [-4.288, 0.076, -16.415], [-1.046, 0.101, -16.397], [-10.863, 3.115, -16.404], [-7.647, 3.135, -16.38], [-10.854, 0.075, -16.303], [-12.478, 4.652, -15.212], [-6.038, 4.715, -15.057], [-5.925, 1.647, -15.011], [-2.705, 1.678, -15.003], [-2.473, 4.642, -14.85], [-12.419, 1.675, -14.808], [-9.141, 1.505, -14.775], [-9.414, 4.529, -14.776], [-4.316, 6.134, -13.521], [-7.325, 3.137, -13.293], [-10.787, 2.669, -12.638], [-10.876, 0.046, -12.579], [-2.232, 2.923, -12.446], [-12.883, 4.159, -12.251], [-1.61, 0.358, -12.298], [-4.778, 3.719, -12.208], [-8.052, 5.547, -12.115], [-5.794, 0.888, -11.357], [-10.747, 2.985, -9.857], [-4.38, 4.836, -9.784], [-12.846, 4.699, -9.699], [-8.58, 4.455, -9.716], [-2.159, 3.344, -9.644], [-6.369, 3.047, -9.498], [-2.153, 1.569, -7.653], [-10.776, 1.528, -7.642], [-8.683, 6.034, -7.585], [-12.93, 0.049, -7.495], [-4.298, 0.055, -7.474], [-6.504, 1.445, -7.469], [-10.797, 3.054, -5.399], [0.0, 4.581, -5.399], [-6.478, 3.054, -5.399], [-8.638, 4.581, -5.399], [-2.16, 3.054, -5.399], [-4.319, 4.581, -5.399], [-8.638, 0.0, -3.239], [-10.797, 1.527, -3.239], [-4.319, 0.0, -3.239], [-6.478, 1.527, -3.239], [0.0, 0.0, -3.239], [-2.16, 1.527, -3.239], [-6.478, 3.054, -1.08], [-8.638, 4.581, -1.08], [-2.16, 3.054, -1.08], [-4.319, 4.581, -1.08], [-10.797, 3.054, -1.08], [0.0, 4.581, -1.08], [-4.319, 0.0, 1.08], [-6.478, 1.527, 1.08], [0.0, 0.0, 1.08], [-2.16, 1.527, 1.08], [-8.638, 0.0, 1.08], [-10.797, 1.527, 1.08], [-2.16, 3.054, 3.239], [-4.319, 4.581, 3.239], [-10.797, 3.054, 3.239], [0.0, 4.581, 3.239], [-6.478, 3.054, 3.239], [-8.638, 4.581, 3.239], [0.0, 0.0, 5.399], [-2.16, 1.527, 5.399], [-8.638, 0.0, 5.399], [-10.797, 1.527, 5.399], [-4.319, 0.0, 5.399], [-6.478, 1.527, 5.399], [-2.163, 3.142, 7.446], [-10.771, 3.07, 7.508], [-6.51, 3.07, 7.508], [-12.926, 4.6, 7.596], [-4.354, 4.601, 7.596], [-8.64, 4.621, 7.657], [-2.164, 1.506, 9.504], [-10.752, 1.514, 9.676], [-6.536, 1.522, 9.683], [-4.327, 0.048, 9.75], [-0.007, 0.045, 9.751], [-8.643, 6.036, 9.935], [-2.163, 3.191, 11.437], [-10.913, 3.249, 11.613], [-6.375, 3.258, 11.62], [-0.094, 4.715, 11.993], [-4.23, 4.718, 11.993], [-8.649, 4.614, 12.423], [-5.684, 1.353, 13.36], [-11.6, 1.356, 13.366], [-2.162, 1.331, 13.361], [-3.866, 3.025, 14.497], [-0.468, 3.025, 14.504], [-0.456, 5.94, 14.568], [-3.867, 5.94, 14.569], [-7.141, 5.905, 14.766], [-10.138, 5.916, 14.775], [-10.16, 2.962, 14.841], [-7.13, 2.948, 14.842], [-2.167, 1.463, 16.051], [-5.441, 1.43, 16.144], [-11.85, 1.434, 16.15], [-2.168, 4.476, 16.128], [-5.451, 4.468, 16.23], [-11.842, 4.471, 16.234], [-8.645, 1.394, 16.307], [-8.647, 4.459, 16.432], [-3.778, 2.954, 17.782], [-0.564, 2.955, 17.79], [-3.776, 6.021, 17.792], [-0.565, 6.021, 17.796], [-7.0, 6.008, 17.937], [-10.298, 6.01, 17.944], [-10.298, 2.938, 17.964], [-7.003, 2.936, 17.964], [-5.386, 4.478, 19.469], [-2.173, 4.482, 19.417], [-11.922, 4.478, 19.471], [-8.654, 4.475, 19.538], [-5.377, 1.423, 19.435], [-2.173, 1.43, 19.379], [-11.928, 1.424, 19.454], [-8.654, 1.418, 19.51], [-3.783, 2.954, 21.039], [-0.572, 2.954, 21.062], [-10.29, 2.953, 21.103], [-7.026, 2.952, 21.109], [-3.782, 6.008, 21.047], [-0.568, 6.006, 21.054], [-10.289, 6.006, 21.102], [-7.028, 6.007, 21.088], [-5.412, 4.487, 22.696], [-2.169, 4.484, 22.701], [-11.914, 4.474, 22.705], [-8.662, 4.474, 22.714], [-5.408, 1.42, 22.675], [-2.171, 1.416, 22.682], [-11.922, 1.428, 22.703], [-8.666, 1.433, 22.704]]}, "structure_relaxed_in_r2scan": {"lattice_angstrom": [[0.0, 6.108, 0.0], [-12.957, 0.0, 0.0], [-4.3, -1.706, 42.349]], "species": ["Sc", "Sc", "Sc", "Sc", "Sc", "Sc", "Sc", "Sc", "Ru", "Ru", "Ru", "Ru", "Ru", "Ru", "Ru", "Ru", "As", "Sc", "Sc", "Sc", "Sc", "Sc", "Sc", "Sc", "As", "As", "As", "In", "As", "Sc", "In", "Sc", "In", "In", "In", "As", "As", "As", "In", "In", "As", "As", "In", "In", "In", "As", "In", "As", "In", "As", "In", "As", "In", "As", "In", "As", "In", "As", "In", "As", "In", "As", "In", "As", "In", "As", "In", "As", "In", "As", "In", "As", "In", "As", "In", "As", "In", "As", "In", "As", "In", "As", "In", "In", "In", "As", "As", "As", "As", "As", "As", "In", "In", "In", "In", "In", "In", "As", "As", "As", "As", "As", "As", "Sc", "Sc", "Sc", "Sc", "Sc", "Sc", "Sc", "Sc", "Ru", "Ru", "Ru", "Ru", "Ru", "Ru", "Ru", "Ru", "Sc", "Sc", "Sc", "Sc", "Sc", "Sc", "Sc", "Sc", "Ru", "Ru", "Ru", "Ru", "Ru", "Ru", "Ru", "Ru", "Sc", "Sc", "Sc", "Sc", "Sc", "Sc", "Sc", "Sc", "Ru", "Ru", "Ru", "Ru", "Ru", "Ru", "Ru", "Ru"], "cartesian_positions_angstrom": [[-2.754, 1.61, -18.12], [-5.988, 4.664, -18.095], [-12.434, 4.65, -18.12], [-5.978, 1.609, -18.096], [-12.423, 1.581, -18.075], [-2.717, 4.667, -18.067], [-9.194, 1.588, -18.056], [-9.233, 4.647, -18.038], [-1.043, 3.12, -16.447], [-4.314, 3.181, -16.438], [-7.66, 0.071, -16.414], [-4.297, 0.08, -16.407], [-1.054, 0.115, -16.382], [-10.861, 3.088, -16.37], [-7.658, 3.125, -16.392], [-10.857, 0.079, -16.282], [-12.483, 4.644, -15.209], [-6.062, 4.709, -15.068], [-5.945, 1.656, -15.041], [-2.722, 1.683, -15.015], [-2.486, 4.643, -14.867], [-12.421, 1.668, -14.786], [-9.13, 1.495, -14.766], [-9.4, 4.531, -14.79], [-4.335, 6.126, -13.542], [-7.288, 3.132, -13.221], [-10.757, 2.692, -12.636], [-10.901, 0.021, -12.559], [-2.237, 2.923, -12.433], [-12.887, 4.138, -12.254], [-1.697, 0.31, -12.221], [-4.774, 3.744, -12.238], [-8.06, 5.575, -12.168], [-5.818, 0.881, -11.38], [-10.733, 2.993, -9.877], [-4.333, 4.875, -9.797], [-12.829, 4.711, -9.704], [-8.573, 4.49, -9.715], [-2.136, 3.338, -9.665], [-6.341, 3.084, -9.539], [-2.148, 1.578, -7.633], [-10.763, 1.545, -7.621], [-8.668, 6.041, -7.601], [-12.924, 0.057, -7.516], [-4.306, 0.066, -7.49], [-6.502, 1.482, -7.476], [-10.797, 3.054, -5.399], [0.0, 4.581, -5.399], [-6.478, 3.054, -5.399], [-8.638, 4.581, -5.399], [-2.16, 3.054, -5.399], [-4.319, 4.581, -5.399], [-8.638, 0.0, -3.239], [-10.797, 1.527, -3.239], [-4.319, 0.0, -3.239], [-6.478, 1.527, -3.239], [0.0, 0.0, -3.239], [-2.16, 1.527, -3.239], [-6.478, 3.054, -1.08], [-8.638, 4.581, -1.08], [-2.16, 3.054, -1.08], [-4.319, 4.581, -1.08], [-10.797, 3.054, -1.08], [0.0, 4.581, -1.08], [-4.319, 0.0, 1.08], [-6.478, 1.527, 1.08], [0.0, 0.0, 1.08], [-2.16, 1.527, 1.08], [-8.638, 0.0, 1.08], [-10.797, 1.527, 1.08], [-2.16, 3.054, 3.239], [-4.319, 4.581, 3.239], [-10.797, 3.054, 3.239], [0.0, 4.581, 3.239], [-6.478, 3.054, 3.239], [-8.638, 4.581, 3.239], [0.0, 0.0, 5.399], [-2.16, 1.527, 5.399], [-8.638, 0.0, 5.399], [-10.797, 1.527, 5.399], [-4.319, 0.0, 5.399], [-6.478, 1.527, 5.399], [-2.162, 3.144, 7.47], [-10.76, 3.065, 7.536], [-6.52, 3.065, 7.537], [-12.922, 4.607, 7.581], [-4.359, 4.607, 7.581], [-8.64, 4.64, 7.649], [-2.164, 1.516, 9.505], [-10.756, 1.533, 9.689], [-6.528, 1.535, 9.692], [-4.325, 0.056, 9.761], [-0.004, 0.056, 9.761], [-8.642, 6.046, 9.982], [-2.164, 3.202, 11.471], [-10.909, 3.275, 11.657], [-6.378, 3.278, 11.661], [-0.1, 4.738, 11.976], [-4.229, 4.739, 11.977], [-8.645, 4.646, 12.422], [-5.703, 1.353, 13.352], [-11.59, 1.357, 13.349], [-2.17, 1.331, 13.341], [-3.874, 3.006, 14.529], [-0.467, 3.004, 14.538], [-0.461, 5.951, 14.586], [-3.873, 5.95, 14.586], [-7.146, 5.911, 14.789], [-10.146, 5.919, 14.791], [-10.16, 2.947, 14.872], [-7.136, 2.941, 14.872], [-2.17, 1.46, 16.08], [-5.452, 1.43, 16.166], [-11.848, 1.431, 16.162], [-2.172, 4.481, 16.119], [-5.451, 4.472, 16.229], [-11.846, 4.475, 16.232], [-8.65, 1.395, 16.331], [-8.65, 4.458, 16.414], [-3.778, 2.959, 17.771], [-0.564, 2.951, 17.782], [-3.772, 6.027, 17.791], [-0.568, 6.026, 17.791], [-7.0, 6.007, 17.933], [-10.302, 6.014, 17.934], [-10.304, 2.941, 17.963], [-7.006, 2.936, 17.962], [-5.379, 4.477, 19.473], [-2.172, 4.478, 19.421], [-11.925, 4.481, 19.468], [-8.655, 4.477, 19.549], [-5.377, 1.426, 19.435], [-2.176, 1.435, 19.387], [-11.921, 1.424, 19.449], [-8.655, 1.418, 19.521], [-3.78, 2.95, 21.04], [-0.559, 2.945, 21.054], [-10.294, 2.944, 21.105], [-7.025, 2.944, 21.107], [-3.777, 6.008, 21.044], [-0.564, 6.009, 21.042], [-10.297, 6.004, 21.097], [-7.019, 6.002, 21.084], [-5.393, 4.478, 22.688], [-2.168, 4.472, 22.694], [-11.915, 4.477, 22.69], [-8.655, 4.477, 22.715], [-5.398, 1.413, 22.67], [-2.167, 1.411, 22.672], [-11.92, 1.422, 22.695], [-8.656, 1.424, 22.692]]}}, {"contact_face": "(110)", "contact_strains_percent": [-4.4, -4.4], "area_angstrom2": 52.8, "formula": "As28In25Ru16Sc25", "electron_barrier_eV": -0.44, "hole_barrier_eV": 0.69, "interface_energy_J_per_m2": -0.71, "rough_electron_barriers_at_the_semiconductors_upper_and_lower_faces_from_the_field_in_its_middle_eV": [-0.18, -0.7], "k_mesh": [4, 4, 1], "largest_force_eV_per_angstrom": 0.098, "relaxation_settled": true, "thickest_mixed_layer_angstrom": 3.9, "contact_atoms": 41, "contact_atoms_over_3.6_angstrom_from_the_semiconductors": 17, "structure_from_the_learned_potential": {"lattice_angstrom": [[4.319, 6.108, 0.0], [-4.319, 6.108, 0.0], [-1.393, -2.043, 40.64]], "species": ["Sc", "Ru", "Sc", "Ru", "Sc", "Ru", "Ru", "Sc", "Sc", "As", "In", "As", "Sc", "Sc", "As", "Sc", "As", "In", "In", "Sc", "As", "In", "As", "In", "As", "As", "In", "In", "In", "As", "In", "As", "In", "As", "In", "As", "In", "As", "In", "As", "In", "As", "In", "As", "In", "As", "In", "As", "In", "As", "In", "As", "As", "In", "In", "As", "In", "As", "As", "In", "As", "In", "In", "Sc", "As", "Sc", "As", "Sc", "Sc", "As", "Sc", "Ru", "Ru", "Ru", "Sc", "Ru", "Sc", "Sc", "Ru", "Ru", "Ru", "Ru", "Sc", "Sc", "Sc", "Sc", "Ru", "Ru", "Ru", "Ru", "Sc", "Sc", "Sc", "Sc"], "cartesian_positions_angstrom": [[1.574, 8.689, -17.261], [3.626, 4.16, -17.358], [1.443, 2.622, -17.325], [-0.662, 7.283, -17.226], [1.5, 5.678, -17.096], [3.665, 7.151, -16.962], [-0.638, 4.24, -16.89], [-2.851, 5.627, -17.036], [-0.623, 9.296, -15.167], [-2.244, 3.72, -14.804], [-0.615, 6.311, -14.764], [1.07, 1.242, -14.892], [2.654, 7.17, -14.343], [0.415, 3.705, -14.375], [2.651, 4.671, -13.216], [0.9, 10.792, -12.519], [1.199, 8.075, -12.041], [0.401, 1.661, -11.938], [-1.026, 6.497, -11.745], [2.296, 5.905, -10.949], [0.047, 4.701, -9.834], [-2.07, 8.899, -9.882], [0.009, 10.71, -9.782], [-2.092, 3.017, -9.74], [2.167, 7.601, -7.6], [-2.174, 7.642, -7.565], [-0.041, 6.093, -7.544], [-4.285, 6.08, -7.541], [-2.16, 9.162, -5.399], [0.0, 10.689, -5.399], [-2.16, 3.054, -5.399], [0.0, 4.581, -5.399], [-4.319, 6.108, -3.239], [-2.16, 7.635, -3.239], [0.0, 6.108, -3.239], [2.16, 7.635, -3.239], [2.16, 3.054, -1.08], [0.0, 10.689, -1.08], [-2.16, 3.054, -1.08], [0.0, 4.581, -1.08], [-4.319, 6.108, 1.08], [-2.16, 7.635, 1.08], [0.0, 6.108, 1.08], [2.16, 7.635, 1.08], [-2.16, 9.162, 3.239], [0.0, 10.689, 3.239], [-2.16, 3.054, 3.239], [0.0, 4.581, 3.239], [-4.319, 6.108, 5.399], [-2.16, 7.635, 5.399], [0.0, 6.108, 5.399], [2.16, 7.635, 5.399], [0.041, 10.639, 7.482], [2.183, 9.107, 7.568], [2.128, 3.111, 7.531], [-0.039, 4.628, 7.649], [0.036, 0.104, 9.459], [2.112, 7.525, 9.706], [-2.139, 7.845, 9.88], [-0.088, 5.928, 10.018], [0.475, 10.573, 11.432], [-1.306, 3.223, 11.514], [2.078, 4.03, 11.691], [-2.556, 6.634, 12.271], [-1.34, 8.338, 14.011], [0.774, 6.607, 14.026], [-1.384, 4.959, 14.1], [0.36, 10.3, 14.102], [0.415, 3.092, 14.147], [3.795, 6.716, 14.426], [-2.07, 6.693, 16.246], [0.148, 5.13, 16.251], [0.143, 8.227, 16.25], [0.11, 2.055, 16.489], [-2.025, 3.608, 16.487], [0.11, 11.325, 16.485], [2.32, 3.643, 16.496], [2.218, 6.685, 16.634], [-2.066, 8.22, 18.716], [2.252, 5.149, 18.788], [2.252, 8.226, 18.802], [-2.056, 5.156, 18.714], [0.096, 3.654, 18.818], [0.051, 6.689, 18.731], [0.114, 9.723, 18.816], [0.123, 0.579, 18.82], [0.074, 2.132, 21.161], [0.103, 5.147, 21.156], [0.105, 8.224, 21.168], [0.102, 11.254, 21.156], [-2.072, 3.629, 21.18], [-2.045, 6.683, 21.03], [2.267, 3.662, 21.116], [2.24, 6.696, 21.097]]}, "structure_relaxed_in_r2scan": {"lattice_angstrom": [[4.319, 6.108, 0.0], [-4.319, 6.108, 0.0], [-1.422, -2.041, 40.65]], "species": ["Sc", "Ru", "Sc", "Ru", "Sc", "Ru", "Ru", "Sc", "Sc", "As", "In", "As", "Sc", "Sc", "As", "Sc", "As", "In", "In", "Sc", "As", "In", "As", "In", "As", "As", "In", "In", "In", "As", "In", "As", "In", "As", "In", "As", "In", "As", "In", "As", "In", "As", "In", "As", "In", "As", "In", "As", "In", "As", "In", "As", "As", "In", "In", "As", "In", "As", "As", "In", "As", "In", "In", "Sc", "As", "Sc", "As", "Sc", "Sc", "As", "Sc", "Ru", "Ru", "Ru", "Sc", "Ru", "Sc", "Sc", "Ru", "Ru", "Ru", "Ru", "Sc", "Sc", "Sc", "Sc", "Ru", "Ru", "Ru", "Ru", "Sc", "Sc", "Sc", "Sc"], "cartesian_positions_angstrom": [[1.569, 8.657, -17.252], [3.645, 4.157, -17.328], [1.469, 2.616, -17.301], [-0.663, 7.268, -17.235], [1.513, 5.669, -17.088], [3.666, 7.155, -16.985], [-0.626, 4.195, -16.909], [-2.832, 5.618, -17.058], [-0.625, 9.248, -15.128], [-2.244, 3.698, -14.824], [-0.553, 6.283, -14.794], [1.09, 1.242, -14.882], [2.659, 7.149, -14.311], [0.423, 3.695, -14.354], [2.66, 4.644, -13.185], [0.921, 10.807, -12.534], [1.139, 8.086, -12.048], [0.485, 1.57, -11.869], [-1.036, 6.471, -11.756], [2.297, 5.945, -10.955], [0.034, 4.718, -9.807], [-2.11, 8.947, -9.895], [-0.009, 10.706, -9.766], [-2.099, 3.04, -9.759], [2.148, 7.621, -7.587], [-2.196, 7.672, -7.56], [-0.067, 6.112, -7.554], [-4.309, 6.095, -7.558], [-2.16, 9.162, -5.399], [0.0, 10.689, -5.399], [-2.16, 3.054, -5.399], [0.0, 4.581, -5.399], [-4.319, 6.108, -3.239], [-2.16, 7.635, -3.239], [0.0, 6.108, -3.239], [2.16, 7.635, -3.239], [2.16, 3.054, -1.08], [0.0, 10.689, -1.08], [-2.16, 3.054, -1.08], [0.0, 4.581, -1.08], [-4.319, 6.108, 1.08], [-2.16, 7.635, 1.08], [0.0, 6.108, 1.08], [2.16, 7.635, 1.08], [-2.16, 9.162, 3.239], [0.0, 10.689, 3.239], [-2.16, 3.054, 3.239], [0.0, 4.581, 3.239], [-4.319, 6.108, 5.399], [-2.16, 7.635, 5.399], [0.0, 6.108, 5.399], [2.16, 7.635, 5.399], [0.052, 10.641, 7.466], [2.211, 9.102, 7.596], [2.117, 3.139, 7.53], [-0.042, 4.675, 7.634], [0.028, 0.113, 9.457], [2.116, 7.558, 9.746], [-2.159, 7.876, 9.841], [-0.103, 5.974, 10.058], [0.517, 10.563, 11.387], [-1.144, 3.278, 11.477], [2.072, 4.02, 11.704], [-2.551, 6.635, 12.246], [-1.309, 8.298, 14.041], [0.785, 6.541, 14.036], [-1.398, 4.929, 14.098], [0.348, 10.327, 14.053], [0.45, 3.08, 14.144], [3.767, 6.722, 14.408], [-2.052, 6.676, 16.269], [0.151, 5.107, 16.276], [0.137, 8.215, 16.29], [0.12, 2.036, 16.5], [-2.033, 3.588, 16.478], [0.11, 11.326, 16.484], [2.32, 3.643, 16.499], [2.218, 6.687, 16.638], [-2.081, 8.211, 18.744], [2.241, 5.145, 18.823], [2.246, 8.214, 18.82], [-2.082, 5.14, 18.745], [0.086, 3.648, 18.84], [0.046, 6.67, 18.762], [0.1, 9.706, 18.836], [0.112, 0.567, 18.827], [0.061, 2.121, 21.169], [0.089, 5.145, 21.161], [0.108, 8.202, 21.167], [0.093, 11.241, 21.165], [-2.076, 3.624, 21.192], [-2.06, 6.688, 21.061], [2.255, 3.64, 21.151], [2.241, 6.678, 21.128]]}}], "notes_on_the_results": {"notes": ["in cells 1 and 2 the two interfaces together are rich in the semiconductor's anions, as the search could choose among a face's endings and add atoms; a real contact with fewer to draw on could have another barrier", "at electron barriers under 0.11 eV the Fermi level is inside r²SCAN's own conduction band, whose electrons may hold the barrier up", "in all of its cells the two crystals have mixed, so the interface isn't abrupt: the barrier there is that of the mixed layer found, and not of the contact's own crystal and face, and the interface energy includes the heat of that reaction, as far as this thin cell and short search let it go", "the search could add or remove atoms at the chemical potentials given, as if from a reservoir, and the interface energy includes what that gained; had the two crystals been their only source, with pure elements left over, the same cells would give 0.22 J/m², or less if those elements reacted in turn"]}, "run_times": ["structure search with the learned potential PET-MAD, 3 runs (94 to 151 atoms): 627 to 933 s each on 16 vCPUs (AMD EPYC).", "r²SCAN relaxation in our DFT code, 2 runs (94 to 151 atoms): 82 to 607 s each on 16 vCPUs (AMD EPYC, Intel Xeon).", "r²SCAN single point in our DFT code (151 atoms): 860 s on 16 vCPUs (AMD EPYC).", "r²SCAN single point in our DFT code (94 atoms): 166 s on 16 vCPUs (AMD EPYC)."]}